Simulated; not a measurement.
{"formula": "YRhSb2", "space_group": "P4/nmm", "property": "Bader charges", "method": {"name": "r²SCAN, with Bader's analysis of the density", "program": "our DFT code", "known_error": "In our tests on over 100 crystals, our DFT code's and VASP's mean charges of an element differed by 0.01 e in the median, and by about 0.3 e at most, in perchlorates, where our DFT code's match a calculation with all the electrons."}, "notes": ["Sites are numbered by element in the order of the structure's list, and are given only where an element's atoms differ by 0.05 e or more.", "A Bader charge is not an oxidation state: in a salt it's usually smaller, and in an alloy it also counts how the atoms share the space.", "Our own script averages the atoms' charges, and gives any maximum of the density on a bond between two like atoms of a non-metal or metalloid to those atoms.", "Electrons between the atoms, as in an electride, count as an atom's unless the density has a maximum there.", "The values leave out spin–orbit coupling.", "The remaining notes are on the crystal's structure and ground state.", "The magnetic orders were compared without spin–orbit coupling, which is strong on Rh, and can change which is lowest."], "caution": "The crystal's structure or ground state is in some doubt; see the notes after the results.", "values": {"mean_charges_e": {"Y": 1.7, "Rh": -0.75, "Sb": -0.47}, "charges_of_unlike_sites_e": {"Sb1": -0.67, "Sb2": -0.28}, "mean_basin_volumes_Å3": {"Y": 16.0, "Rh": 19.6, "Sb": 28.2}}, "structure": {"origin_choice": 2, "cell": {"a": 4.372, "c": 9.634}, "sites": [["Y", "2c", 0.25, 0.25, 0.2482], ["Rh", "2a", 0.75, 0.25, 0], ["Sb", "2b", 0.75, 0.25, 0.5], ["Sb", "2c", 0.25, 0.25, 0.8466]], "relaxed_in": "r²SCAN", "starting_structure": "a calculated one from the Alexandria database"}, "ground_state": {"method": "r²SCAN", "program": "our DFT code", "energy_above_hull_meV_per_atom": 100, "magnetic_order": "ferromagnetic", "kind_of_order_is_decided_in_this_method": false}, "notes_on_the_results": {"notes": ["The remaining notes are on the crystal's structure and ground state.", "The magnetic order is undecided, since the lowest states are too close to rank with confidence. DFT often gives a metal weak moments that the real one lacks, so this one's may not be real."]}, "run_times": {"this_property": ["Our DFT code, r²SCAN single point with Bader charges (8 atoms, 486 k-points, spin-polarised): 63 s on 4 vCPUs (AMD EPYC)."]}}